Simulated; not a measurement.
{"title": "The residual resistivity of Ta2Si (CuAl2 type) with Si on sites of Ta, 6.2 for each 100 of all its sites, which is 9% of its Ta sites", "composition, at.%": {"Ta": 60.5, "Si": 39.5}, "the perfect crystal": "Ta2Si (CuAl2 type), I4/mcm (140)", "series": ["The residual resistivity of Ta2Si (CuAl2 type) with Si on sites of Ta", "The residual resistivity of Ta2Si (CuAl2 type) with defects, about 6 for each 100 of all the crystal's sites", "The residual resistivity of silicides with Si on sites of the other element, about 6 for each 100 of all the crystal's sites"], "method": "The Kubo–Greenwood formula, summed by our own script on the levels and velocities of plane-wave PAW DFT in VASP 6.6.1, in r²SCAN, PBEsol and LDA, all on structures that PBEsol relaxed at 400 eV on 2×2×2 k-points. Each method has one self-consistent run on each cell, on 8 other inequivalent k-points, at 400 eV, with a Gaussian smearing of 0.1 eV and the PBE PAW datasets Si and Ta. The runs have no spin, and no moments were tried. A periodic cell conducts perfectly by itself, so each one's conductivity, as a mean over directions, was summed with an added scattering rate η of 0.1 to 0.5 eV (a Lorentzian's half width), and fitted to 1/(ρ + aη) + cη. The result is the cells' mean ρ, and the extrapolation is our own. The atoms are at rest, so it leaves out phonons, as well as grain boundaries, surfaces, spin–orbit coupling and localisation beyond the cell.", "structures found by": "Three supercells of different shapes each had 140 Ta and 70 Si sites. In each, 13 random Ta atoms were replaced by Si. Each cell was shaken and relaxed on the learned potential PET-MAD, and PBEsol then relaxed its atoms and its cell. The disorder is frozen in, and wasn't annealed. We didn't calculate whether the crystal would hold so much, or would hold it in this form, so a real film may instead have other defects, clusters or a second phase.", "our tests": "We compared about 680 of our results with about 3 defects for each 100 sites, in PBEsol, with the dilute limit by another method and program, which they needn't match exactly. In hosts with ample carriers, about 530 defects with no spin gave a median of 0.99 times that limit, with four fifths between 0.78 and 1.22 times, and all between 0.3 and 2.5. Another 70 weak scatterers, whose limit is under 5 µΩ·cm, gave 0.8 to 2.3 times, and 34 that were run with spin 0.2 to 1.9. In semimetals and other hosts with few carriers, 46 gave 0.1 to 3.3 times. That leaves out the cases that we call unresolved and ten whose guests lay in another place, and no larger amount was compared. The functionals share these errors, so their spread is no bound on them.", "lab check": "This method narrowly passed its lab check on crystals. r²SCAN (or PBEsol, for three with moments) was off by a factor of 1.32 on average, where our limit for passing is 1.35, against the measured residual resistivities of 21 crystals with 2 to 26% of vacancies or solutes. It gave 0.6 to 1.3 times the measured value, but 3.5 times for one nitride whose perfect crystal is unstable. It put in the right order all ten pairs that differ only in amount, and whose measured values differ by over 20%. None had interstitials or exchanged atoms, and none was of NiAl, TiN, Ru, Mo, Rh or Ir.", "doubts": ["The perfect crystal should give zero, but gives 12 µΩ·cm in r²SCAN, 15 µΩ·cm in PBEsol and 15 µΩ·cm in LDA, as the fit can take low transitions between a crystal's own bands for scattering. This value may be too high by about as much.", "Spin–orbit coupling, which these values lack, raised the resistivity of a lone defect of their sort by 58% in our other runs."], "results": {"r²SCAN": {"the residual resistivity, in µΩ·cm": 119, "the same from each cell alone, µΩ·cm": [117, 116, 124], "the same from η of 0.2 to 0.6 eV, µΩ·cm": 121, "the same for the perfect crystal, which should give zero, µΩ·cm": 12.1, "states at the Fermi level, per eV and atom": 0.5}, "PBEsol": {"the residual resistivity, in µΩ·cm": 117, "the same from each cell alone, µΩ·cm": [114, 114, 123], "the same from η of 0.2 to 0.6 eV, µΩ·cm": 119, "the same for the perfect crystal, which should give zero, µΩ·cm": 15.1, "states at the Fermi level, per eV and atom": 0.55, "the perfect crystal's states there": 0.51}, "LDA": {"the residual resistivity, in µΩ·cm": 116, "the same from each cell alone, µΩ·cm": [114, 114, 122], "the same from η of 0.2 to 0.6 eV, µΩ·cm": 118, "the same for the perfect crystal, which should give zero, µΩ·cm": 15.4, "states at the Fermi level, per eV and atom": 0.56, "the perfect crystal's states there": 0.52}}, "the methods' range, as % of their mean": 3, "the resistivity over the number of defects for each 100 of all the sites, µΩ·cm": {"r²SCAN": 19, "PBEsol": 19, "LDA": 19}, "the relaxed cells, in PBEsol": {"density, g/cm³": 12.8, "the perfect crystal's density, g/cm³": 13.7, "swelling over the perfect crystal with as many sites, % by volume (unsure by 0.5 points or more)": -1.0, "the largest principal strain of any cell against the perfect crystal, at equal volumes, % (unsure by up to 2 points)": 1.2, "rms move of the atoms from their sites, Å": 0.1, "shortest and typical distance from an atom of the first element to the nearest of the second, Å": {"Si–Si": [2.37, 2.48], "Si–Ta": [2.51, 2.59], "Ta–Ta": [2.75, 2.82]}}, "the first cell": {"vectors, Å": [[-3.071, -3.06, -12.416], [-3.048, -15.336, 2.487], [-15.372, 3.093, 2.479]], "atoms, Å": [["Si", -10.06, -0.84, -7.41], ["Si", -12.31, 0.03, -6.21], ["Si", -15.37, -15.3, -6.17], ["Si", -7.13, -16.05, -5.06], ["Si", -9.19, -15.31, -3.72], ["Si", -9.21, -15.28, -6.24], ["Si", -5.21, -10.2, -7.42], ["Si", -6.18, -12.28, -6.22], ["Si", -6.15, -12.24, -8.69], ["Si", -18.41, -12.24, -1.23], ["Si", -18.41, -12.22, -3.68], ["Si", -15.37, -9.16, -3.71], ["Si", -15.37, -9.16, -6.22], ["Si", -12.28, -6.09, -6.22], ["Si", -12.27, -6.09, -8.71], ["Si", -12.29, -12.27, -1.25], ["Si", -12.28, -12.26, -3.75], ["Si", -9.21, -9.19, -3.74], ["Si", -9.19, -9.19, -6.23], ["Si", -6.2, -6.17, -6.2], ["Si", -6.11, -6.15, -8.68], ["Si", -3.89, -0.78, -2.45], ["Si", -6.13, 0.04, -1.26], ["Si", -9.18, -15.32, -1.24], ["Si", -5.4, -8.26, -4.95], ["Si", -6.14, -12.25, -1.25], ["Si", -6.12, -12.26, -3.72], ["Si", -3.19, -9.13, -3.71], ["Si", -18.5, -6.12, -3.71], ["Si", -15.35, -3.08, -3.73], ["Si", -15.35, -3.08, -6.2], ["Si", -17.57, -8.3, -0.02], ["Si", -18.4, -12.25, 3.73], ["Si", -18.45, -12.26, 1.25], ["Si", -15.36, -9.21, 1.25], ["Si", -15.35, -9.2, -1.23], ["Si", -12.29, -6.09, -1.25], ["Si", -12.27, -6.11, -3.73], ["Si", -9.17, -3.07, -3.74], ["Si", -9.11, -3.07, -6.22], ["Si", -12.27, -12.27, 3.76], ["Si", -12.28, -12.27, 1.25], ["Si", -8.48, -6.99, -0.01], ["Si", -9.27, -9.21, 1.23], ["Si", -9.27, -9.22, -1.25], ["Si", -3.73, -5.16, -5.09], ["Si", -4.02, -6.93, -2.03], ["Si", -6.19, -6.08, -1.2], ["Si", -6.09, -6.2, -3.71], ["Si", -16.17, 0.84, -4.95], ["Si", -3.01, -3.05, -3.72], ["Si", -3.01, -3.08, -6.24], ["Si", -7.05, -16.21, -9.95], ["Si", -9.2, -15.28, -8.71], ["Si", -6.13, -12.2, 1.23], ["Si", -3.04, -9.23, 1.25], ["Si", -3.1, -9.21, -1.27], ["Si", -14.43, -0.88, -0.01], ["Si", -15.45, -3.1, 1.22], ["Si", -15.4, -3.09, -1.24], ["Si", -12.28, 0.03, -1.25], ["Si", -12.29, -0.02, -3.73], ["Si", -18.48, -12.24, -6.17], ["Si", -15.38, -9.19, 3.75], ["Si", -15.35, -9.17, -8.7], ["Si", -12.3, -6.1, 1.24], ["Si", -9.22, -3.04, 1.23], ["Si", -9.2, -3.03, -1.26], ["Si", -12.3, -12.24, -6.22], ["Si", -12.29, -12.25, -8.7], ["Si", -7.04, -10.12, -10.09], ["Si", -9.2, -9.16, -8.72], ["Si", -6.17, -6.06, 1.23], ["Si", -6.12, -6.16, -11.18], ["Si", -3.03, -3.14, -1.29], ["Si", -18.45, -6.08, -6.18], ["Si", -18.45, -6.14, -8.69], ["Si", -15.36, -3.06, -8.7], ["Si", -12.29, 0.04, 1.24], ["Si", -9.11, -3.05, -8.7], ["Si", -9.17, -3.06, -11.19], ["Si", -3.08, -3.14, -8.67], ["Si", -3.06, -3.07, -11.17], ["Ta", -13.28, -14.33, -7.4], ["Ta", -14.39, -13.19, -4.96], ["Ta", -14.37, -11.25, -7.46], ["Ta", -7.11, -14.38, -7.49], ["Ta", -8.2, -13.24, -4.95], ["Ta", -8.24, -11.25, -7.56], ["Ta", -19.43, -8.17, -7.36], ["Ta", -19.43, -10.17, -4.94], ["Ta", -5.18, -8.28, -9.89], ["Ta", -16.38, -11.22, -4.97], ["Ta", -16.31, -13.24, -2.44], ["Ta", -17.45, -10.13, -2.41], ["Ta", -17.42, -8.17, -4.97], ["Ta", -13.28, -8.17, -7.46], ["Ta", -13.29, -10.17, -4.98], ["Ta", -14.35, -7.1, -4.96], ["Ta", -14.36, -5.11, -7.47], ["Ta", -10.18, -5.12, -9.97], ["Ta", -10.21, -7.11, -7.46], ["Ta", -11.23, -4.02, -7.47], ["Ta", -11.2, -2.01, -9.82], ["Ta", -10.21, -11.27, -5.0], ["Ta", -10.23, -13.26, -2.49], ["Ta", -11.3, -10.2, -2.52], ["Ta", -11.29, -8.18, -4.98], ["Ta", -7.06, -8.27, -7.45], ["Ta", -7.11, -10.17, -4.99], ["Ta", -8.26, -7.08, -4.95], ["Ta", -8.22, -5.14, -7.49], ["Ta", -4.04, -5.17, -9.95], ["Ta", -4.07, -7.1, -7.31], ["Ta", -5.09, -4.18, -7.32], ["Ta", -8.11, -17.33, -7.42], ["Ta", -7.1, -14.36, -2.45], ["Ta", -8.22, -13.2, -0.01], ["Ta", -8.23, -11.29, -2.52], ["Ta", -4.09, -11.28, -5.04], ["Ta", -4.03, -13.25, -2.46], ["Ta", -5.24, -10.16, -2.49], ["Ta", -16.36, -5.18, -4.94], ["Ta", -16.46, -7.14, -2.39], ["Ta", -17.41, -4.06, -2.51], ["Ta", -17.44, -2.13, -4.97], ["Ta", -13.31, -2.06, -7.44], ["Ta", -13.25, -4.02, -4.95], ["Ta", -14.36, -0.98, -4.95], ["Ta", -17.46, -14.31, -4.91], ["Ta", -16.34, -11.29, 0.04], ["Ta", -16.33, -13.21, 2.46], ["Ta", -17.44, -10.17, 2.49], ["Ta", -13.27, -8.2, -2.48], ["Ta", -13.29, -10.2, 0.01], ["Ta", -14.34, -7.12, 0.01], ["Ta", -14.39, -5.18, -2.5], ["Ta", -10.2, -5.13, -4.98], ["Ta", -10.21, -7.13, -2.46], ["Ta", -11.29, -4.01, -2.51], ["Ta", -11.2, -2.02, -5.07], ["Ta", -6.98, -2.09, -7.46], ["Ta", -7.05, -4.08, -4.94], ["Ta", -8.21, -0.98, -5.0], ["Ta", -11.27, -14.34, -4.98], ["Ta", -10.23, -11.27, 0.01], ["Ta", -10.21, -13.26, 2.51], ["Ta", -11.3, -10.21, 2.52], ["Ta", -11.35, -8.19, 0.0], ["Ta", -7.26, -8.14, -2.37], ["Ta", -7.16, -10.15, -0.02], ["Ta", -8.22, -5.14, -2.45], ["Ta", -5.09, -4.13, -2.61], ["Ta", -5.02, -1.99, -4.98], ["Ta", -16.32, -1.01, -2.5], ["Ta", -5.09, -16.39, -2.57], ["Ta", -5.16, -14.33, -4.95], ["Ta", -4.05, -11.26, -0.04], ["Ta", -8.25, -13.14, -9.95], ["Ta", -5.09, -8.12, 0.04], ["Ta", -16.36, -5.23, -0.02], ["Ta", -16.42, -7.18, 2.42], ["Ta", -2.09, -7.18, 0.04], ["Ta", -2.21, -5.28, -2.59], ["Ta", -13.33, -2.03, -2.41], ["Ta", -13.32, -4.03, 0.0], ["Ta", -14.36, 1.0, -2.49], ["Ta", -13.26, -14.35, -2.52], ["Ta", -10.2, -0.98, -2.52], ["Ta", -14.34, -13.26, -0.02], ["Ta", -14.35, -11.25, -2.5], ["Ta", -13.28, -8.2, 2.49], ["Ta", -16.38, -13.24, -7.41], ["Ta", -17.45, -10.16, -7.47], ["Ta", -14.4, -5.17, 2.5], ["Ta", -10.23, -5.09, -0.01], ["Ta", -10.21, -7.11, 2.45], ["Ta", -11.32, -4.01, 2.48], ["Ta", -11.28, -2.05, 0.0], ["Ta", -7.09, -2.08, -2.49], ["Ta", -7.11, -3.96, -0.01], ["Ta", -8.21, -0.95, 0.0], ["Ta", -11.27, -14.34, 0.0], ["Ta", -7.24, -8.12, 2.35], ["Ta", -10.22, -13.21, -7.46], ["Ta", -11.28, -10.16, -7.48], ["Ta", -11.3, -8.18, -9.97], ["Ta", -4.09, -5.15, 0.04], ["Ta", -8.21, -7.06, -9.91], ["Ta", -5.05, -2.01, -0.12], ["Ta", -16.27, 0.95, -0.02], ["Ta", -1.0, -4.13, -0.02], ["Ta", -2.07, -1.05, -0.06], ["Ta", -5.1, -14.28, 0.08], ["Ta", -13.37, -2.02, 2.39], ["Ta", -16.36, -7.08, -7.47], ["Ta", -17.43, -4.05, -7.46], ["Ta", -14.38, 0.99, 2.47], ["Ta", -10.21, 1.0, 0.01], ["Ta", -13.25, -4.0, -9.95], ["Ta", -14.37, -0.97, -9.92], ["Ta", -14.34, -11.26, 2.51], ["Ta", -7.09, -14.32, 2.45], ["Ta", -7.05, -4.04, -9.97], ["Ta", -11.27, -16.3, -7.45], ["Ta", -8.23, -11.27, 2.47], ["Ta", -19.39, -14.34, -7.41], ["Ta", -16.38, -1.01, -7.43], ["Ta", -20.46, -13.31, -4.8], ["Ta", -5.19, -14.38, -9.91]]}, "run_times": ["relaxations with the learned potential PET-MAD, and not DFT, 4 runs (210 atoms): 24 to 36 s each on 4 vCPUs (AMD EPYC, Intel Xeon).", "PBEsol relaxation, in VASP, 4 runs (210 atoms): 1,266 to 3,073 s each on 32 vCPUs (AMD EPYC, Intel Xeon).", "r²SCAN single point with optical matrix elements, in VASP, 6 runs (210 atoms): 2,091 to 4,823 s each on 32 vCPUs (AMD EPYC).", "PBEsol single point with optical matrix elements, in VASP, 6 runs (210 atoms): 1,029 to 2,170 s each on 32 vCPUs (AMD EPYC).", "LDA single point with optical matrix elements, in VASP, 6 runs (210 atoms): 1,041 to 2,508 s each on 32 vCPUs (AMD EPYC)."]}